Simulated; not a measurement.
{"formula": "Ag3TaTe4", "space_group": "P-43m", "property": "Seebeck coefficient against doping and temperature", "of": {"carriers": "electrons"}, "method": {"name": "Boltzmann equation at a constant relaxation time, on r²SCAN's bands with spin–orbit coupling and without rVV10", "program": "The DFT code and BoltzTraP2 26.3.1", "known_error": "In our only tests with gaps over 1 eV in r²SCAN, on three oxides and TiCoSb, whose gaps reach 2.2 eV, it fell short of all 14 measured coefficients, typically by a third."}, "notes": ["BoltzTraP2 interpolated the bands from 82 k-points that symmetry leaves distinct, and misses further points near the edges by about 2 meV.", "Each mass is that of one parabolic band with as many electrons and the same conductivity or Seebeck coefficient.", "While one sign of carrier conducts, the coefficient depends on how the relaxation time changes with energy, and not on its length. The second set of values has scattering in proportion to the density of states, which in doped crystals missed measurements by more, nearly always falling short, and sometimes had the wrong sign.", "The highest power factor is sought among the dopings of 10¹⁷ to 10²¹ per cm³ that give the coefficient the carriers' own sign, and leave the Fermi level within 0.5 eV of the gap.", "Doping only moves the Fermi level in the static crystal's bands, which is crude at 10²¹ per cm³. Phonon drag and polarons are left out, and whether the crystal can be so doped or so heated isn't calculated.", "The remaining notes are on the crystal's structure and ground state.", "r²SCAN+rVV10 puts Cu's and Ag's filled d levels too high, so such a compound's gap is typically 0.6 to 1.1 eV too narrow, and can close.", "With spin–orbit coupling a gap in r²SCAN+rVV10 is usually too narrow, so it needn't be nearer the real one than the gap without."], "caution": "Some of these results are doubtful; see the notes after them.", "values": {"net_doping_per_cm3": [1e+18, 1e+19, 1e+20, 1e+21], "seebeck_coefficient_microvolt_per_K": {"300 K": [-618, -420, -227, -64], "600 K": [-693, -494, -297, -108], "900 K": [-714, -536, -338, -146]}, "seebeck_coefficient_with_scattering_by_density_of_states_microvolt_per_K": {"300 K": [-572, -374, -183, -27], "600 K": [-645, -447, -250, -63], "900 K": [-618, -489, -292, -97]}, "conductivity_over_relaxation_time_1e18_per_ohm_m_s": {"300 K": [0.02, 0.2, 2.0, 18], "600 K": [0.018, 0.18, 1.7, 14], "900 K": [0.014, 0.13, 1.3, 11]}, "undoped_seebeck_coefficient_microvolt_per_K": {"900 K": 411}, "undoped_seebeck_coefficient_with_scattering_by_density_of_states_microvolt_per_K": {"900 K": 662}, "undoped_conductivity_over_relaxation_time_1e18_per_ohm_m_s": {"900 K": 0.0032}, "undoped_carriers_of_each_sign_per_cm3": {"900 K": 6.2e+16}, "fermi_level_above_the_conduction_band_bottom_eV": {"300 K": [-0.12, -0.06, 0.0, 0.12], "600 K": [-0.3, -0.18, -0.06, 0.1], "900 K": [-0.51, -0.33, -0.15, 0.06]}, "conductivity_mass_in_electron_masses": {"300 K": [1.4, 1.4, 1.4, 1.5], "600 K": [1.6, 1.6, 1.6, 2.0], "900 K": [2.1, 2.1, 2.1, 2.6]}, "seebeck_mass_in_electron_masses": {"300 K": [2.6, 2.6, 2.6, 2.2], "600 K": [2.3, 2.3, 2.3, 2.0], "900 K": [2.2, 2.2, 2.1, 2.0]}, "highest_power_factor_over_relaxation_time_1e10_W_per_m_K2_s": {"300 K": 12, "600 K": 22, "900 K": 25}, "doping_at_that_power_factor_per_cm3": {"300 K": 3e+20, "600 K": 4e+20, "900 K": 6e+20}, "seebeck_coefficient_at_that_power_factor_microvolt_per_K": {"300 K": -145, "600 K": -178, "900 K": -186}, "gap_of_these_bands_eV": 1.33}, "structure": {"cell": {"a": 6.353}, "sites": [["Ag", "3c", 0, 0.5, 0.5], ["Ta", "1b", 0.5, 0.5, 0.5], ["Te", "4e", 0.2548, 0.2548, 0.2548]], "relaxed_in": "r²SCAN+rVV10", "starting_structure": "a calculated one from the Alexandria database"}, "ground_state": {"method": "r²SCAN+rVV10", "program": "dft", "energy_above_hull_meV_per_atom": 0, "magnetic_order": "none"}, "notes_on_the_results": {"notes": ["The undoped crystal's own electrons and holes change the coefficient by 10 μV/K or more up to 10¹⁸ per cm³ at 900 K, and the second set's often at heavier doping and lower temperature too. Those values hang on the gap, and on giving electrons and holes the same relaxation time. r²SCAN usually makes a gap too narrow. HSE06 gives these bands a gap of 1.75 eV.", "The bands have a gap of 1.33 eV, against a gap of 1.45 eV without spin–orbit coupling.", "Within 0.3 eV of their bottom, the conduction bands have minima at X (3 valleys), at a point near k = (0.5, 0.5, 0.13) (6 valleys, in one spin–orbit branch, 0.27 eV higher) and at Γ (one valley, 0.29 eV higher). Here k is in the reciprocal axes of the conventional cell. Valleys with a barrier of under 15 meV between them count as one. Where the coupling parts the spins, a valley that is named for a point may lie beside it.", "The undoped values hang on the gap, and the coefficient above all on the assumption that electrons and holes have the same relaxation time. At 900 K they hold only for a perfect crystal, since a real one's defects can outnumber so few carriers. At 300 and 600 K the gap is too wide for the sums to give them."]}, "run_times": {"this_property": ["r²SCAN single point, 2 runs (8 atoms): 11 s (256 k-points) and 12 s (32 k-points) on 4 vCPUs (AMD EPYC).", "r²SCAN single point with band energies, 2 runs (8 atoms, 32 k-points): 11 s (bands at 13 k-points) and 16 s (bands at 19 k-points) on 4 vCPUs (AMD EPYC).", "r²SCAN+SOC single point with band energies, 3 runs (8 atoms, 32 k-points): from 14 s (bands at 20 k-points) to 34 s (bands at 83 k-points) on 16 vCPUs (AMD EPYC), summing to 63 s.", "BoltzTraP2, band interpolation and Boltzmann transport (8 atoms, 18 bands, 82 irreducible k-points): 6 s on 4 vCPUs (AMD EPYC).", "BoltzTraP2, band interpolation and search for valleys (8 atoms, 18 bands, 82 irreducible k-points): 2 s on 4 vCPUs (AMD EPYC).", "Together these used 21 vCPU-minutes."]}}